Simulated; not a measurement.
{"formula": "DyNiSb", "space_group": "F-43m", "property": "the gap and the moments in a hybrid functional", "method": {"name": "a repeat of a hybrid functional, starting from the crystal as relaxed in r²SCAN", "program": "VASP 6.6.1", "settings": {"hybrid": "HSE06"}, "the_first_calculation_was_run_in": "HSE06", "as_run": ["HSE06 couldn't be repeated in VASP. The electrons did not reach self-consistency."], "the_first_calculation_in_general": "Bands and any moments are made self-consistent in the hybrid from the ground state's magnetic order, with atoms held and without spin–orbit coupling. The less a crystal screens, the more exact exchange it needs. In our tests against 125 nonmagnetic solids' measured gaps, HSE06 was mostly nearer where PBE0 gave under 5 eV, which averaged 0.5 too wide. PBE0 was nearer above. Beyond 6.5 eV both fell short. Our DFT code gives the levels and the moments, and our own scripts find the band edges among them.", "caveats": ["Our PAW files hold the 4f electrons of Dy in the core, as those of a trivalent ion, so its 4f moments and levels are left out unless a method treats that shell by name."]}, "structure": {"cell": {"a": 6.309}, "sites": [["Dy", "4a", 0, 0, 0], ["Ni", "4c", 0.25, 0.25, 0.25], ["Sb", "4b", 0.5, 0.5, 0.5]], "relaxed_in": "r²SCAN", "starting_structure": "a measured one from the Crystallography Open Database"}, "values": {}, "notes_on_the_results": {"notes": ["HSE06 couldn't be repeated in VASP. The electrons did not reach self-consistency."]}, "run_times": {"this_calculation": ["VASP, HSE06 single point with band energies and its r²SCAN start, with its SCF unconverged, 2 runs (3 atoms, 4×4×4 k-mesh, bands at 3 k-points, light settings): 6.2 to 17 min each on 16 vCPUs."]}}